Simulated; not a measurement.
{"formula": "La3Rh4Sn2", "space_group": "C2/m", "property": "Bader charges", "method": {"name": "r²SCAN, with Bader's analysis of the density", "program": "our DFT code", "known_error": "In our tests on over 100 crystals, our DFT code's and VASP's mean charges of an element differed by 0.01 e in the median, and by about 0.3 e at most, in perchlorates, where our DFT code's match a calculation with all the electrons."}, "notes": ["Sites are numbered by element in the order of the structure's list, and are given only where an element's atoms differ by 0.05 e or more.", "A Bader charge is not an oxidation state: in a salt it's usually smaller, and in an alloy it also counts how the atoms share the space.", "Our own script averages the atoms' charges, and gives any maximum of the density on a bond between two like atoms of a non-metal or metalloid to those atoms.", "Electrons between the atoms, as in an electride, count as an atom's unless the density has a maximum there.", "The values leave out spin–orbit coupling."], "values": {"mean_charges_e": {"La": 1.44, "Rh": -1.04, "Sn": -0.08}, "charges_of_unlike_sites_e": {"La1": 1.56, "La2": 1.38, "Rh1": -1.15, "Rh2": -0.94}, "mean_basin_volumes_Å3": {"La": 22.3, "Rh": 22.8, "Sn": 23.6}}, "structure": {"cell": {"a": 10.331, "b": 4.491, "c": 8.896, "beta": 95.62}, "sites": [["La", "2a", 0, 0, 0], ["La", "4i", 0.3754, 0, 0.6161], ["Rh", "4i", 0.0895, 0, 0.6331], ["Rh", "4i", 0.2784, 0, 0.9117], ["Sn", "4i", 0.3203, 0, 0.2151]], "relaxed_in": "r²SCAN", "starting_structure": "a calculated one from the Alexandria database"}, "ground_state": {"method": "r²SCAN", "program": "our DFT code", "energy_above_hull_meV_per_atom": 53, "magnetic_order": "none"}, "run_times": {"this_property": ["Our DFT code, r²SCAN single point with Bader charges (9 atoms, 450 k-points): 13 s on 16 vCPUs (AMD EPYC)."]}}